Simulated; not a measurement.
{"formula": "CdGaAlS4", "space_group": "I-4", "property": "electric field gradients and quadrupole couplings", "method": {"name": "r²SCAN", "program": "dft", "known_error": "In our tests on 74 crystals, 83 quadrupole couplings of various elements lay typically 10% from the measured ones, and within 25% four times in five, though small ones can be far off."}, "notes": ["The gradients are for atoms at rest. Vzz is the tensor's principal value of largest size. A coupling is the size of eQVzz/h, for the isotope's tabulated quadrupole moment Q (Stone, IAEA, INDC(NDS)-0833, 2021).", "The remaining notes are on the crystal's structure and ground state.", "The gap in r²SCAN is typically 20 to 30% too narrow, by our tests."], "structure": {"cell": {"a": 5.602, "c": 10.153}, "sites": [["Cd", "2a", 0, 0, 0], ["Ga", "2b", 0, 0, 0.5], ["Al", "2c", 0, 0.5, 0.25], ["S", "8g", 0.2239, 0.2361, 0.3641]], "relaxed_in": "r²SCAN", "starting_structure": "a calculated one, made by putting other elements into a structure from the Materials Project or the Crystallography Open Database and relaxing it with the learned potential PET-OMat"}, "values": {"sites": {"Cd": {"Vzz_1e21_V_per_m2": 4.33, "asymmetry": 0.0}, "Ga": {"Vzz_1e21_V_per_m2": -0.71, "asymmetry": 0.0, "isotope": "69Ga", "quadrupole_coupling_size_MHz": 2.94, "highest_NQR_line_MHz": 1.47}, "Al": {"Vzz_1e21_V_per_m2": 0.43, "asymmetry": 0.0, "Vzz_axis": "along c", "isotope": "27Al", "quadrupole_coupling_size_MHz": 1.52, "highest_NQR_line_MHz": 0.456}, "S": {"Vzz_1e21_V_per_m2": -8.1, "asymmetry": 0.77, "isotope": "33S", "quadrupole_coupling_size_MHz": 13.6, "highest_NQR_line_MHz": 7.44}}}, "ground_state": {"method": "r²SCAN", "program": "dft", "energy_above_hull_meV_per_atom": 1, "magnetic_order": "none"}, "notes_on_the_results": {"notes": ["By Löwdin's projections, Al's p orbital along the axis of Vzz holds 0.55 electrons, and the two across it 0.54 each on average. These counts move charge from anions to cations, so they compare only between sites with like neighbours, and to about 0.03 electron. In our tests an imbalance of under 0.2 electron followed the gradient poorly."]}, "run_times": {"this_property": ["r²SCAN single point with electric field gradients (7 atoms, 245 k-points): 11 s on 4 vCPUs (Intel Xeon).", "r²SCAN single point (7 atoms, 245 k-points): 13 s on 4 vCPUs (Intel Xeon).", "Together these used 96 vCPU-seconds."]}}